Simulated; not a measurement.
{"formula": "Ti2CrFeIr2Al2", "space_group": "P-4m2", "property": "altermagnetism and spin splitting", "method": {"name": "r²SCAN", "program": "dft", "known_error": "Its classing of a given order agreed with a second analysis for all 137 antiferromagnets in our tests, so it is as sure as the calculated order and structure."}, "notes": ["The values leave out spin–orbit coupling.", "The remaining notes are on the crystal's structure and ground state.", "r²SCAN puts the magnetic metals Cr, Fe and Co too low in energy beside many of their compounds, so one that has been made can seem unstable, most of all where that element is among its competing phases.", "r²SCAN can give a metal moments that are too large, or that the real one lacks, and can choose the wrong order."], "structure": {"cell": {"a": 4.274, "c": 6.083}, "sites": [["Ti", "2g", 0, 0.5, 0.2623], ["Cr", "1a", 0, 0, 0], ["Fe", "1c", 0.5, 0.5, 0.5], ["Ir", "1b", 0.5, 0.5, 0], ["Ir", "1d", 0, 0, 0.5], ["Al", "2g", 0, 0.5, 0.7413]], "relaxed_in": "r²SCAN", "starting_structure": "a calculated one from the Open Quantum Materials Database"}, "values": {"is_altermagnet": false, "largest_spin_moment_within_a_sphere_μB": 2.84}, "ground_state": {"method": "r²SCAN", "program": "dft", "energy_above_hull_meV_per_atom": 12, "magnetic_order": "antiferromagnetic"}, "notes_on_the_results": {"notes": ["In the calculated order, spins are opposed in all of the Fe–Fe pairs at 4.27 Å and in half of the Cr–Fe pairs at 4.29 Å. The real crystal's pattern can be another.", "It isn't an altermagnet, since a translation takes one spin's atoms to the other's, which makes the two spins' bands the same at every k-point. None of the orders that were searched is one."]}}